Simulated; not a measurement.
{"title": "H(g) + H* → H₂(g), at a surface In atom on H-covered InN(0001)", "sort": "abstraction by a radical", "process": "epitaxy on InN from the vapour, or its doping, pretreatment or contamination", "equation": "H(g) + H* → H₂(g)", "surface": "H-covered InN(0001): the face that ends in In. Three top atoms in four bear H. The site is a surface In atom. In the equation, * marks a group on the surface.", "molecules": ["atomic hydrogen"], "series": [{"series": "abstraction by a radical, as the crystal changes (reaction: H(g) + H* → H₂(g); face: (0001); cover of the other sites: H)", "what_changes": "the crystal", "here": "InN, at a surface In atom, with one top atom in four uncovered"}, {"series": "abstraction by a radical, as the reaction changes (crystal: InN; face: (0001); cover of the other sites: H; at a surface In atom, with one top atom in four uncovered)", "what_changes": "the reaction", "here": "H(g) + H* → H₂(g)"}, {"series": "abstraction by a radical, as the face changes (reaction: H(g) + H* → H₂(g); crystal: InN; cover of the other sites: H)", "what_changes": "the face", "here": "(0001), at a surface In atom, with one top atom in four uncovered"}], "method": {"slab": "The slab has 8 atomic layers, and was built at the bulk's r²SCAN+rVV10 lattice constants. Its lowest two layers are held, as is the underside's ending of H on three dangling bonds in four and BF₃ on the fourth. The top's reconstruction and cover were chosen, and weren't tested against others. For this record DFT relaxed all but the 45 held atoms of the slab's 126 (In₄₈B₃N₄₈H₁₈F₉), in a periodic cell of 12.25 by 12.25 Å at 120° (1.30 nm²) that is 27.5 Å high.", "dft": "Plane-wave PAW DFT in our DFT code, with a cutoff of 570 eV (around which the plane waves fade out), a 2×2 mesh of k-points shifted from Γ by 0.5 and 0.5 of a step, Gaussian smearing of 0.02 eV and a dipole correction. Each gas is one molecule in a box, at the same cutoff. Structures were converged on r²SCAN+rVV10's own forces, to 0.03 eV/Å unless a doubt says otherwise, by our optimiser, in which a learned potential only chooses the next point. Each energy is then a single point with a search for lower electronic states, magnetic ones included. The values in HSE06-D3(BJ), rev-vdW-DF2 and RPBE are such single points on r²SCAN+rVV10's structures, and not those methods' own minima or saddles. RPBE has no dispersion term, so can put a state that dispersion binds, as it does a large adsorbed molecule, far too high.", "search": "Paths were searched with the potential PET-MAD (PET-MAD-S 1.6, learned from r²SCAN without spin), with D3(BJ) added. From 1 choice of reacting atoms it relaxed 80 poses with the bonds half made, tried to climb from 14 of them to saddles, and drove the bonds from 10 other starts, and found 10 paths, repeats included. One of the lowest paths was then tried in DFT. A lower path, or another reaction altogether, may exist. Any barrier between the gas and the path's start wasn't searched for in DFT.", "zero_point_terms": "They are harmonic, from the vibrations of 6 atoms at and around the reacting bonds, with all the others held. Each is for r²SCAN+rVV10's own states, and needn't suit a method whose value is between others.", "warnings": "The optimiser's points go through the program's interface for dynamics, which can warn of a trajectory's energy whenever the search jumps to an unrelated structure. A real change of electronic state at a given structure shows against its single point, and is then listed as a doubt."}, "known_errors": ["This sort of step missed our check against measurements. Against 3 measured activation energies for an H atom to take hydrogen from silicon or diamond, with zero-point terms added and the lowest of our mechanisms for each, r²SCAN+rVV10 was off by 0.15 eV on average (131% of their mean size), and too low in each. Most of that error is diamond's, as silicon has almost no barrier.", "In 94 random steps of this kind, a second search with two to four times the tries found a path more than 0.1 eV lower, or one with no barrier, in 6, where barriers averaged 1.0 eV. Six slower ones hadn't ended, and neither search can find a mechanism that wasn't among its routes.", "On our structures, mostly of non-metals, VASP's single points repeated 133 of r²SCAN+rVV10's barriers to 0.008 eV on average (1% of their mean size), and 159 reaction energies to 0.012 eV (1%). A finer k-mesh moved such values by under 0.01 eV on average (under 1%), and by 0.17 eV at most.", "Energies are electronic ones, extrapolated to no smearing, with no zero-point, thermal or entropy terms and no spin–orbit coupling. They hold for this slab and coverage, and the slab's size wasn't varied for this case."], "doubts": ["Some of these results are doubtful; see the notes after them."], "reacting_bonds": {"site_and_mechanism": "the radical bonds to the H atom", "bonds_to_form": ["H127–H125"], "bonds_to_break": ["In6–H125"]}, "outcome": "No barrier was found along this path. DFT followed it downhill to the reacted state. It starts 0.04 eV below the reactants apart, with the gas's nearest atom 2.5 Å from one of the surface's. The path's largest rise is from the path's end to the products apart.", "values": [{"quantity": "barrier from the path's start to its end", "definition": "No saddle was found, in r²SCAN+rVV10. The other methods didn't test that.", "eV": {"r²SCAN+rVV10": 0.0}}, {"quantity": "largest rise", "definition": "Each method's own largest rise from one state to a later one, between the reactants and the products, among the states that it calculated. In r²SCAN+rVV10 it's from the path's end to the products apart.", "eV": {"r²SCAN+rVV10": 0.16, "HSE06-D3(BJ)": 0.18, "rev-vdW-DF2": 0.11, "RPBE": 0.0}, "agreement": "The slab's 3 methods with dispersion span 0.07 eV, or 44% of r²SCAN+rVV10's value.", "zero_point_term_to_add_eV": {"r²SCAN+rVV10": -0.08}}, {"quantity": "reaction energy", "definition": "The energy of the products apart less that of the reactants apart. It's negative where the step releases energy. The surface after was relaxed from this path's end, and may not be in its lowest form.", "eV": {"r²SCAN+rVV10": -2.14, "HSE06-D3(BJ)": -2.01, "rev-vdW-DF2": -2.36, "RPBE": -2.25}, "agreement": "The slab's 3 methods with dispersion agree on the sign, and span 0.35 eV, or 16% of r²SCAN+rVV10's value. RPBE, without dispersion, has the same sign as r²SCAN+rVV10.", "zero_point_term_to_add_eV": {"r²SCAN+rVV10": 0.11}}, {"quantity": "reaction energy before anything leaves", "definition": "The energy of the path's end less that of the reactants apart.", "eV": {"r²SCAN+rVV10": -2.3, "HSE06-D3(BJ)": -2.19, "rev-vdW-DF2": -2.47, "RPBE": -2.23}, "agreement": "The slab's 3 methods with dispersion agree on the sign, and span 0.28 eV, or 12% of r²SCAN+rVV10's value. RPBE, without dispersion, has the same sign as r²SCAN+rVV10.", "zero_point_term_to_add_eV": {"r²SCAN+rVV10": 0.19}}, {"quantity": "desorption energy of what leaves", "definition": "The energy of the products apart less that of the path's end. It includes the surface's relaxation afterwards, and no barrier to it was searched for.", "eV": {"r²SCAN+rVV10": 0.16, "HSE06-D3(BJ)": 0.18, "rev-vdW-DF2": 0.11, "RPBE": -0.02}, "agreement": "The slab's 3 methods with dispersion agree on the sign, and span 0.07 eV, or 44% of r²SCAN+rVV10's value.", "zero_point_term_to_add_eV": {"r²SCAN+rVV10": -0.08}}], "notes": ["In HSE06-D3(BJ) the total moment of the path's end and the surface after the step doesn't fit the number of electrons, since levels are partly filled over the k-points. A state with a gap may lie lower in that method."], "states": {"about": "All of these are r²SCAN+rVV10's, unless a key names another method. An atom's number is its place in the cell, and a bonded neighbour is any atom within about 1.3 times the sum of the covalent radii, which at a saddle can be a mere contact. Energies count from the surface before the step, with any arriving gas far away. Stiff vibrations are the harmonic ones above 1300 cm⁻¹, of the atoms around the reacting bonds alone. Atoms' moments are Hirshfeld's. A slab's gap and edges are those of the whole thin slab at its k-points, surface states and underside included, so they aren't the material's own. Those points omit Γ, so they can overstate even the slab's gap, and serve only to compare states. Where a molecule has no bound empty level, its LUMO is a state of its box. The dipole is the whole cell's, and is positive where its positive end is on top.", "in_order": [{"state": "the surface before the step", "is": "a minimum", "lengths_Å": {"In6–H125": 1.73}, "stiff_vibrations_per_cm": [1778], "bonded_neighbours_Å": {"In6": "H125 1.73, N17 2.18, N16 2.20, N20 2.20", "H125": "In6 1.73"}, "bader_charges_e": {"In6": 1.39, "H125": -0.34}, "gap_eV": {"r²SCAN+rVV10": 1.37, "HSE06-D3(BJ)": 1.99}, "band_edges_from_the_vacuum_eV": {"r²SCAN+rVV10": {"highest_filled": -6.63, "lowest_empty": -5.27}, "HSE06-D3(BJ)": {"highest_filled": -7.07, "lowest_empty": -5.08}}, "dipole_e_Å": 0.76}, {"state": "the arriving gas", "is": "an atom of H", "bonded_neighbours_Å": {"H127": "none"}, "bader_charges_e": {"H127": 0.0}, "moments_muB": {"molecule": 1.0, "H127": 1.0}}, {"state": "the path's start", "is": "no minimum, but the point from which DFT's free relaxation began, as the potential's search placed it", "energy_eV": -0.04, "lengths_Å": {"H127–H125": 2.54, "In6–H125": 1.73}}, {"state": "the path's end", "is": "a minimum", "energy_eV": -2.3, "lengths_Å": {"H127–H125": 0.75, "In6–H125": 2.69}, "stiff_vibrations_per_cm": [4283], "bonded_neighbours_Å": {"In6": "N17 2.10, N16 2.11, N20 2.11", "H125": "H127 0.75", "H127": "H125 0.75"}, "bader_charges_e": {"In6": 1.48, "H125": 0.01, "H127": 0.0}, "gap_eV": {"r²SCAN+rVV10": 0.0, "HSE06-D3(BJ)": 0.0}, "dipole_e_Å": 1.16}, {"state": "the surface after the step", "is": "a minimum", "bonded_neighbours_Å": {"In6": "N17 2.09, N16 2.11, N20 2.11"}, "bader_charges_e": {"In6": 1.45}, "gap_eV": {"r²SCAN+rVV10": 0.0, "HSE06-D3(BJ)": 0.0}, "dipole_e_Å": 1.09}, {"state": "the leaving gas", "is": "a molecule of H₂", "lengths_Å": {"H127–H125": 0.74}, "stiff_vibrations_per_cm": [4432], "bonded_neighbours_Å": {"H125": "H127 0.74", "H127": "H125 0.74"}, "bader_charges_e": {"H125": 0.0, "H127": 0.0}, "homo_lumo_gap_eV": {"r²SCAN+rVV10": 10.91, "HSE06-D3(BJ)": 11.49}}]}, "structures": {"about": "Positions in Å of the reacting groups and the atoms that hold them, with the vacuum along +z. The slab is periodic in its plane, so two bonded atoms may be printed a cell apart. The minima and saddles are r²SCAN+rVV10's.", "the path's start": "In6 4.06 3.54 17.41; N16 5.12 1.80 16.57; N17 2.04 3.54 16.58; N20 5.12 5.27 16.57; H125 4.11 3.53 19.15; H127 4.23 3.45 21.68", "the path's end": "In6 4.06 3.54 16.91; N16 5.14 1.76 16.56; N17 1.99 3.54 16.55; N20 5.14 5.31 16.56; H125 3.57 3.52 19.55; H127 4.32 3.57 19.59"}, "notes_on_the_results": {"doubts": ["In the path's end and the surface after the step the total moment doesn't fit the number of electrons, since levels are partly filled. That is no true spin state of one reacting site."]}, "run_times": ["relaxations with the learned potential PET-MAD and D3(BJ) (126 atoms): 32 s on 8 vCPUs (Intel Xeon).", "search for the step's paths with the learned potential PET-MAD and D3(BJ) (127 atoms): 989 s on 16 vCPUs (AMD EPYC).", "r²SCAN+rVV10 relaxation in our DFT code, with the learned potential PET-MAD choosing the steps, 2 runs (125 to 126 atoms): 196 to 447 s each on 16 vCPUs (AMD EPYC, AMD EPYC 9755).", "r²SCAN+rVV10 single point in our DFT code, with a search for lower electronic states, 4 runs (125 to 127 atoms): 257 to 413 s each on 16 vCPUs (AMD EPYC, Intel Xeon).", "r²SCAN+rVV10 relaxation of a molecule in our DFT code, with the learned potential PET-MAD choosing the steps, 2 runs (1 to 2 atoms): 37 to 53 s each on 8 vCPUs (AMD EPYC, Intel Xeon).", "r²SCAN+rVV10 single point of a molecule in our DFT code, with a search for lower electronic states, 2 runs (1 to 2 atoms): 44 to 60 s each on 8 vCPUs (AMD EPYC, Intel Xeon).", "r²SCAN+rVV10 search for saddles and their ends in our DFT code, with the learned potential PET-MAD choosing the steps (127 atoms): 1,559 s on 16 vCPUs (AMD EPYC).", "rev-vdW-DF2 single point of a molecule in our DFT code, with a search for lower electronic states, 2 runs (1 to 2 atoms): 12 to 23 s each on 8 vCPUs (AMD EPYC).", "RPBE single point of a molecule in our DFT code, with a search for lower electronic states, 2 runs (1 to 2 atoms): 7 to 16 s each on 8 vCPUs (AMD EPYC).", "HSE06-D3(BJ) single point of a molecule in our DFT code, with a search for lower electronic states, 2 runs (1 to 2 atoms): 12 to 15 s each on 8 vCPUs (AMD EPYC).", "rev-vdW-DF2 single point in our DFT code, with a search for lower electronic states (126 atoms): 184 s on 16 vCPUs (Intel Xeon).", "RPBE single point in our DFT code, with a search for lower electronic states (126 atoms): 194 s on 16 vCPUs (Intel Xeon).", "HSE06-D3(BJ) single point in our DFT code, with a search for lower electronic states (126 atoms): 1,958 s on 16 vCPUs (Intel Xeon).", "rev-vdW-DF2 single points on 2 structures in our DFT code, with a search for lower electronic states (127 atoms): 368 s on 16 vCPUs (Intel Xeon).", "RPBE single points on 2 structures in our DFT code, with a search for lower electronic states (127 atoms): 670 s on 16 vCPUs (Intel Xeon).", "HSE06-D3(BJ) single points on 2 structures in our DFT code, with a search for lower electronic states (127 atoms): 62 s on one H100.", "r²SCAN+rVV10 force constants by finite differences in our DFT code, 3 runs (125 to 127 atoms): 609 to 1,884 s each on 16 vCPUs (AMD EPYC).", "r²SCAN+rVV10 force constants by finite differences in our DFT code, 2 runs (1 to 2 atoms): 40 to 44 s each on 8 vCPUs (AMD EPYC, Intel Xeon)."]}